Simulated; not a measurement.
{"material": "amorphous SiO₂/largely crystalline HfO₂ with an oxide layer of Dy, at 3.6×10¹⁴ cations/cm²", "family": "thinner and thicker dipole layers between amorphous silica and largely crystalline hafnia", "design": {"dopant": "Dy", "codopant": null, "share": 50, "cations": 4}, "added_cations_1e14_per_cm2": {"Dy": 3.63}, "method": "Learned potentials made this structure. NEP89 quenched the two films, and PET-MAD relaxed them, and then, with every mass set to 25 u, melted the middle of the stack at 5000 K, held it at 3200 K for 4.5 ps, cooled it to 1400 K in 9 ps and then to 100 K, and relaxed it. r²SCAN in our DFT code at 500 eV (PAW, Γ point, dipole correction) then relaxed it for up to 12 steps, towards 0.12 eV/Å. Atoms tagged 0 stayed where the potentials put them, and those tagged 2 moved as one body. The undoped stacks' and crystalline oxides' values were calculated beforehand in our DFT code, with the same PAW files. A threshold shift is the vacuum step of a blank, which is the same stack with a layer of HfO₂, less this stack's. The learned potential is poor for open 4f shells, so it melted Y in place of Dy, and only the DFT relaxation tells the two apart. There Dy is trivalent, with its 4f electrons held in the core, so their levels are left out of the gap. The blank's layer has as many cations as this one. What HSE06 adds to the blank is taken from a blank with eight. No cell was tested for whether bonds still join the silica to the hafnia.", "check_against_measurements": "At this dose the method failed its check. With La, Al and Y, mean shifts from the blank were 0.165 V off, where predicting no shift gives 0.166, though the three came out in the measured order. From the stack with no layer, which wasn't the check's zero, they were 0.05 V off. The measured values were interpolated or scaled from other doses, and the other elements and quantities are unchecked at this one. Measured with Dy alone, in other stacks: about −0.25 V from a 1 nm cap, of which an unknown share reached the interface (Van Elshocht et al., Journal of Vacuum Science and Technology B 27, 209, 2009).", "limits": "There is no silicon channel, gate metal or fixed charge, and the layer was put at the interface by hand. The potentials have no explicit long-range electrostatics. PET-MAD's energies favour large dipoles more than r²SCAN's do, so it probably exaggerates differences between layers. The slab's free faces can set its gap. The melt's height is fixed by an assumed volume for each oxide, which the added thickness mostly repeats.", "note": "This is one small glass. Its step scatters from glass to glass by 0.6 to 1.2 V, depending on the layer, so only the mean of many is a prediction. A state's shares are as our DFT code divides it among the atoms, and another division would give other shares.", "caution": "Some of these results are doubtful; see the notes after them.", "zero_of_the_shifts": "The blank only adds HfO₂ to HfO₂, which should shift nothing, yet its vacuum step lies 0.21 ± 0.05 V from that of the stack with no layer, for an unknown cause. So the zero of these shifts is unsure by about that much, and those from the blank were mostly more negative than the measured ones. This layer's mean shift is negative from the blank and positive from the stack with no layer, so the calculation doesn't show which way it moves a threshold.", "threshold_shift_of_all_cells_V": {"mean": -0.096, "standard_error": 0.072, "cells": 127, "mean_from_the_stack_with_no_layer": 0.116}, "r2SCAN": {"vacuum_step_hafnia_less_silica_eV": -0.318, "slab_gap_eV": 3.882, "highest_filled_state_shares": {"O": 0.95, "Si": 0.0, "Hf": 0.04, "Dy": 0.0}, "lowest_empty_state_shares": {"O": 0.49, "Si": 0.03, "Hf": 0.43, "Dy": 0.05}, "threshold_shift_V": -1.557, "largest_force_left_eV_per_angstrom": 0.071, "dopants": {"Dy": {"effective_coordination_number": 5.09, "oxygen_bond_angstrom": 2.263, "share_of_its_oxygens_on_Si": 0.36, "share_of_its_oxygens_on_Hf": 0.86}}, "Si_O_Si_bridges": 41, "oxygens_on_one_Si": 14, "O_O_bonds": 0}, "structure_from_the_learned_potentials": {"cell_angstrom": [10.5, 10.5, 28.0], "elements": "O Si Si Si O O O Si O O O Si Si O Si O Si Si Si O Si O O Si O O O Si Si O O O O O Si O O Si O O Si O O O O Si O O Si O O O O Si O Si O O O Si Si O O Si O O O O O O O O Hf O O Hf O O O O Hf O O Hf Hf O Hf O O O Hf O Hf O O O O O Hf O Hf O O O Hf O O Hf O O Hf Hf O O Hf O O O O Hf Hf O O O O Hf O Hf O O Hf O O O Hf O O O Hf O Hf O O Hf Dy Dy Dy Dy O O O O O O", "tags": "1110001111100100011011100101100111000101100000110010101100000111001000012121221112122112221111122121211122121111212222112211112222121122222211211111111111", "positions_angstrom": [[8.546, 1.488, 13.41], [4.317, 4.527, 11.551], [6.471, 7.305, 9.233], [1.159, 3.825, 6.052], [6.919, 7.622, 6.068], [6.469, 1.469, 6.289], [10.224, 4.168, 9.985], [9.326, 3.467, 11.122], [2.243, 0.661, 13.028], [9.912, 0.833, 10.067], [3.364, 5.85, 11.895], [8.874, 3.632, 6.377], [10.361, 4.846, 8.553], [7.634, 9.474, 13.891], [3.841, 4.795, 5.856], [1.033, 4.197, 7.639], [7.846, 0.888, 6.966], [8.313, 0.962, 10.06], [4.135, 9.063, 10.01], [4.77, 3.497, 5.457], [7.298, 5.694, 11.706], [1.516, 10.078, 10.733], [0.869, 6.824, 11.539], [8.081, 8.376, 6.951], [1.217, 0.791, 8.288], [8.461, 4.575, 11.935], [1.856, 8.238, 7.469], [2.427, 7.129, 11.494], [0.572, 10.428, 9.472], [8.982, 2.022, 6.671], [10.392, 9.069, 8.921], [5.832, 5.034, 11.928], [5.578, 8.366, 10.066], [5.732, 1.114, 13.706], [2.26, 1.358, 7.186], [3.602, 4.779, 7.455], [3.718, 9.927, 8.679], [2.563, 10.0, 11.961], [2.317, 4.683, 5.263], [8.149, 2.515, 10.5], [8.363, 10.476, 12.852], [7.567, 8.204, 8.511], [1.594, 2.268, 6.037], [10.159, 4.002, 5.426], [4.715, 6.122, 5.534], [6.066, 3.047, 6.34], [4.002, 3.304, 12.555], [7.814, 10.484, 11.293], [0.318, 7.854, 7.945], [0.245, 6.421, 8.718], [3.067, 7.82, 10.16], [8.157, 9.908, 6.41], [2.547, 8.454, 12.596], [4.162, 3.597, 8.397], [10.428, 2.781, 12.095], [0.842, 3.44, 15.55], [7.372, 3.883, 5.815], [3.384, 2.216, 7.998], [7.768, 0.681, 8.552], [3.17, 9.232, 7.303], [5.41, 7.195, 6.544], [4.14, 4.054, 9.978], [7.243, 6.267, 10.191], [0.315, 6.519, 15.6], [5.585, 6.609, 8.059], [2.811, 0.039, 6.409], [4.033, 10.093, 11.272], [9.612, 7.793, 6.824], [8.996, 4.578, 7.7], [4.389, 8.449, 6.612], [5.712, 3.369, 7.912], [7.783, 6.858, 12.743], [4.018, 0.012, 22.308], [4.95, 2.763, 15.498], [5.49, 0.013, 20.923], [7.452, 10.378, 18.439], [2.725, 8.769, 22.68], [8.01, 7.011, 20.729], [7.121, 3.53, 17.047], [1.843, 2.688, 14.459], [7.293, 6.979, 14.784], [8.014, 3.512, 20.73], [1.322, 8.772, 19.118], [4.018, 3.512, 22.311], [6.602, 5.265, 21.215], [5.631, 8.158, 14.821], [3.889, 1.958, 14.007], [5.485, 7.013, 20.921], [10.419, 1.762, 22.731], [10.418, 8.763, 22.733], [8.356, 3.456, 18.672], [7.131, 6.923, 16.858], [2.62, 3.322, 18.591], [4.6, 3.856, 18.053], [1.87, 5.219, 19.078], [2.765, 0.013, 20.722], [5.166, 8.761, 22.736], [6.771, 5.115, 14.984], [9.27, 3.512, 22.311], [5.566, 10.328, 17.299], [1.352, 5.267, 21.209], [9.193, 5.249, 18.453], [6.763, 8.642, 19.154], [3.93, 10.432, 15.2], [1.355, 1.764, 21.208], [0.234, 7.015, 20.918], [8.971, 9.119, 18.044], [6.605, 1.762, 21.216], [0.403, 4.957, 15.191], [1.505, 3.407, 16.971], [0.238, 1.548, 13.535], [2.111, 7.127, 18.465], [5.49, 3.513, 20.924], [4.201, 5.9, 16.208], [1.354, 8.765, 21.206], [0.239, 0.014, 20.917], [10.416, 5.264, 22.734], [5.163, 5.264, 22.737], [6.686, 5.466, 18.991], [5.484, 2.082, 17.399], [9.268, 7.013, 22.311], [8.016, 0.006, 20.73], [1.31, 7.303, 14.57], [1.368, 1.855, 19.179], [9.059, 1.596, 18.359], [3.297, 10.24, 17.102], [2.763, 3.515, 20.727], [9.273, 0.01, 22.31], [7.976, 5.265, 22.684], [7.979, 1.765, 22.686], [6.03, 10.21, 15.104], [2.723, 5.268, 22.68], [10.0, 10.05, 12.931], [3.647, 1.521, 17.962], [6.603, 8.763, 21.214], [2.758, 7.022, 20.725], [0.237, 3.515, 20.918], [2.726, 1.765, 22.679], [4.015, 7.014, 22.309], [5.166, 1.762, 22.737], [5.833, 5.218, 17.052], [9.36, 7.071, 15.029], [7.976, 8.762, 22.687], [8.152, 7.032, 18.595], [10.229, 7.799, 13.026], [3.529, 7.522, 15.137], [0.215, 0.136, 18.373], [7.359, 2.798, 14.822], [1.462, 0.016, 16.655], [3.322, 8.204, 17.241], [6.638, 1.794, 19.068], [0.688, 6.876, 17.103], [9.998, 2.548, 15.188], [7.199, 1.066, 16.131]]}, "structure_after_r2SCAN": {"cell_angstrom": [10.5, 10.5, 28.0], "elements": "O Si Si Si O O O Si O O O Si Si O Si O Si Si Si O Si O O Si O O O Si Si O O O O O Si O O Si O O Si O O O O Si O O Si O O O O Si O Si O O O Si Si O O Si O O O O O O O O Hf O O Hf O O O O Hf O O Hf Hf O Hf O O O Hf O Hf O O O O O Hf O Hf O O O Hf O O Hf O O Hf Hf O O Hf O O O O Hf Hf O O O O Hf O Hf O O Hf O O O Hf O O O Hf O Hf O O Hf Dy Dy Dy Dy O O O O O O", "tags": "1110001111100100011011100101100111000101100000110010101100000111001000012121221112122112221111122121211122121111212222112211112222121122222211211111111111", "positions_angstrom": [[8.23, 1.547, 13.394], [4.144, 4.577, 11.5], [6.438, 7.335, 9.226], [1.159, 3.825, 6.052], [6.919, 7.622, 6.068], [6.469, 1.469, 6.289], [10.194, 4.199, 10.0], [9.229, 3.518, 11.106], [1.995, 0.699, 12.965], [9.85, 0.825, 10.078], [3.191, 5.885, 11.823], [8.874, 3.632, 6.377], [10.361, 4.846, 8.553], [7.227, 9.575, 13.816], [3.841, 4.795, 5.856], [1.033, 4.197, 7.639], [7.846, 0.888, 6.966], [8.254, 1.006, 10.054], [4.086, 9.09, 10.037], [4.77, 3.497, 5.457], [7.134, 5.692, 11.653], [1.441, 10.048, 10.72], [0.725, 6.996, 11.493], [8.081, 8.376, 6.951], [1.217, 0.791, 8.288], [8.34, 4.628, 11.901], [1.856, 8.238, 7.469], [2.295, 7.206, 11.477], [0.525, 10.447, 9.467], [8.982, 2.022, 6.671], [10.392, 9.069, 8.921], [5.677, 5.02, 11.871], [5.532, 8.379, 10.068], [5.371, 1.258, 13.644], [2.26, 1.358, 7.186], [3.602, 4.779, 7.455], [3.718, 9.927, 8.679], [2.456, 10.028, 11.966], [2.317, 4.683, 5.263], [8.087, 2.574, 10.421], [8.047, 10.545, 12.832], [7.567, 8.204, 8.511], [1.594, 2.268, 6.037], [10.159, 4.002, 5.426], [4.715, 6.122, 5.534], [6.066, 3.047, 6.34], [3.718, 3.368, 12.456], [7.622, 10.564, 11.235], [0.318, 7.854, 7.945], [0.245, 6.421, 8.718], [2.999, 7.869, 10.158], [8.157, 9.908, 6.41], [2.527, 8.481, 12.607], [4.162, 3.597, 8.397], [10.236, 2.759, 12.106], [0.448, 3.642, 15.368], [7.372, 3.883, 5.815], [3.384, 2.216, 7.998], [7.768, 0.681, 8.552], [3.17, 9.232, 7.303], [5.41, 7.195, 6.544], [4.058, 4.076, 9.941], [7.164, 6.23, 10.13], [-0.124, 6.666, 15.42], [5.585, 6.609, 8.059], [2.811, 0.039, 6.409], [3.939, 10.138, 11.283], [9.612, 7.793, 6.824], [8.996, 4.578, 7.7], [4.389, 8.449, 6.612], [5.712, 3.369, 7.912], [7.517, 6.929, 12.628], [3.316, 0.188, 22.147], [4.512, 2.94, 15.368], [4.789, 0.189, 20.762], [6.882, 10.54, 18.343], [2.024, 8.945, 22.519], [7.309, 7.187, 20.568], [6.598, 3.668, 16.901], [1.486, 2.786, 14.382], [6.846, 7.088, 14.655], [7.312, 3.688, 20.569], [0.681, 8.929, 18.94], [3.316, 3.688, 22.15], [5.9, 5.441, 21.053], [5.186, 8.289, 14.661], [3.494, 2.067, 13.91], [4.784, 7.189, 20.76], [9.717, 1.938, 22.57], [9.717, 8.939, 22.572], [7.777, 3.6, 18.56], [6.62, 7.043, 16.68], [2.054, 3.497, 18.463], [4.036, 4.008, 17.885], [1.282, 5.394, 18.936], [2.063, 0.189, 20.561], [4.464, 8.937, 22.575], [6.322, 5.226, 14.799], [8.568, 3.688, 22.15], [4.999, 10.509, 17.167], [0.65, 5.443, 21.048], [8.576, 5.42, 18.379], [6.123, 8.81, 18.988], [3.486, 10.553, 15.069], [0.654, 1.94, 21.046], [-0.468, 7.191, 20.757], [8.376, 9.28, 17.925], [5.904, 1.938, 21.055], [0.047, 5.136, 14.885], [1.051, 3.716, 16.806], [-0.086, 1.543, 13.588], [1.557, 7.3, 18.345], [4.788, 3.689, 20.763], [3.704, 6.045, 15.985], [0.653, 8.941, 21.045], [-0.463, 0.19, 20.756], [9.715, 5.44, 22.572], [4.462, 5.44, 22.576], [6.027, 5.671, 18.817], [4.923, 2.234, 17.27], [8.566, 7.189, 22.149], [7.314, 0.182, 20.569], [0.842, 7.529, 14.422], [0.745, 2.044, 18.992], [8.482, 1.743, 18.29], [2.742, 10.408, 16.936], [2.061, 3.691, 20.566], [8.571, 0.186, 22.149], [7.275, 5.441, 22.523], [7.277, 1.941, 22.524], [5.589, 10.318, 15.012], [2.021, 5.444, 22.519], [9.663, 10.071, 12.925], [3.066, 1.681, 17.806], [5.902, 8.939, 21.053], [2.057, 7.198, 20.563], [-0.464, 3.691, 20.757], [2.025, 1.941, 22.518], [3.313, 7.19, 22.148], [4.465, 1.938, 22.575], [5.294, 5.339, 16.868], [8.909, 7.173, 14.882], [7.275, 8.938, 22.526], [7.532, 7.194, 18.475], [9.8, 7.826, 12.847], [3.068, 7.726, 14.987], [-0.352, 0.302, 18.167], [6.887, 2.89, 14.715], [0.919, 0.228, 16.404], [2.772, 8.377, 17.103], [6.043, 1.987, 18.928], [0.203, 6.964, 16.935], [9.627, 2.708, 15.092], [6.732, 1.176, 16.057]]}, "notes_on_the_results": {"known_limit": "Where our DFT code holds a lanthanide's 4f shell in the core, it uses pslibrary's PAW files with an added f projector. That projector was set by agreement with VASP, so a repeat in VASP isn't wholly independent. "}, "run_times": ["melt and quench of 2 cells with the learned potential PET-MAD, 64 runs (154 atoms): 2,453 to 8,651 s each on 4 vCPUs (AMD EPYC, Intel Xeon).", "r²SCAN relaxation in our DFT code, 128 runs (154 atoms): 119 to 1,497 s each on 16 vCPUs (AMD EPYC, Intel Xeon).", "HSE06 single point in our DFT code, 4 runs (154 atoms): 420 to 805 s each on 16 vCPUs (AMD EPYC, Intel Xeon)."]}